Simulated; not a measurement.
{"formula": "Rb2SiH4", "space_group": "P2_1/m", "property": "effective masses", "method": {"name": "r²SCAN without spin–orbit coupling or phonons, as the bare bands' conductivity masses, averaged over each edge's carriers at 300 K", "program": "The DFT code and BoltzTraP2 26.3.1", "known_error": "In our tests against HSE06 with spin–orbit coupling, r²SCAN's mean masses were 8% off for the electrons of 12 semiconductors and 13% off for the holes of nine, which were mostly too light."}, "notes": ["A carrier's mass is the harmonic mean over directions.", "The distance to the next band is the least at one k-point, among the states within 0.1 eV of the edge.", "Coordinates of k are in the reciprocal axes of the conventional cell.", "The remaining notes are on the crystal's structure and ground state.", "The gap in r²SCAN is typically 20 to 30% too narrow, by our tests."], "structure": {"cell": {"a": 7.713, "b": 4.727, "c": 8.868, "beta": 107.84}, "sites": [["Rb", "2e", 0.0054, 0.25, 0.2966], ["Rb", "2e", 0.4819, 0.25, 0.6915], ["Si", "2e", 0.2583, 0.25, 0.994], ["H", "2e", 0.4588, 0.25, 0.0947], ["H", "2e", 0.7506, 0.25, 0.5024], ["H", "4f", 0.2007, 0.012, 0.0847]], "relaxed_in": "r²SCAN", "starting_structure": "a calculated one from the Alexandria database"}, "values": {"electron_mass_mₑ": 0.79, "electron_masses_by_direction_mₑ": {"at 12° from [10−1]": 0.62, "along b": 0.65, "at 4° from [101]": 1.6}, "electron_density_of_states_mass_mₑ": 1.4, "effective_density_of_conduction_states_at_300_K_per_cm3": 4.3e+19, "conduction_bottom_at": "near k = (0.5, 0.47, 0)", "distance_to_the_next_conduction_band_eV": 0.0, "hole_mass_mₑ": 2.1, "hole_masses_by_direction_mₑ": {"at 6° from the normal to the bc plane": 1.0, "at 6° from c": 3.7, "along b": 5.9}, "hole_density_of_states_mass_mₑ": 2.8, "effective_density_of_valence_states_at_300_K_per_cm3": 1.1e+20, "valence_top_at": "zone-boundary point k = (0, 0, 0.5)", "distance_to_the_next_valence_band_eV": 0.0}, "ground_state": {"method": "r²SCAN", "program": "dft", "energy_above_hull_meV_per_atom": 58, "magnetic_order": "none"}, "run_times": {"this_property": ["r²SCAN single point with band energies, 6 runs (14 atoms, 32 k-points): from 3 s (bands at 56 k-points) to 20 s (bands at 320 k-points) on 16 vCPUs, summing to 55 s.", "BoltzTraP2, band interpolation and Boltzmann transport (14 atoms, 6 bands, 814 irreducible k-points): 26 s on 4 vCPUs (Intel Xeon).", "Together these used 16 vCPU-minutes."]}}